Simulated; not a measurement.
{"formula": "V5O12", "space_group": "C2", "property": "dielectric response", "method": {"name": "r²SCAN+U (U = 1 eV on V) finite displacements for the vibrations and the Born charges, by forces and Berry phases, and HSE06 perturbation theory for the electronic permittivity, at 0 K, in its magnetic order", "program": "dft", "known_error": "In our tests of this method on magnetic insulators in which HSE06 gave a value, most of them with a U, the electronic permittivity was typically 5% from the measured one (12 crystals, whose mean errors reached 10%), and the static one typically 7% (15, many measured at room temperature, whose mean errors reached 21%)."}, "notes": ["Perturbation theory here doesn't take r²SCAN with spin, so the electronic permittivity is HSE06's, on the same structure.", "The indices and the reflectance, at normal incidence, hold well below the gap and above the vibrations, and the polarisability is by Clausius and Mossotti's relation. A single permittivity is a mean over directions, and the single index and the reflectance follow from the mean electronic permittivity. The principal indices are listed lowest first, and the birefringence is their spread.", "Tensors have x along a and y in the plane of a and b, and a Born tensor is that of the atom at its site's listed position, with a row for each direction of the field. An element's sites are numbered in the structure's order.", "The listed frequencies are harmonic, at Γ and transverse, with each degenerate set given once. Stability away from Γ wasn't calculated.", "The static permittivity is for a cell that keeps its shape, so it leaves out any part from a piezoelectric strain.", "The remaining notes are on the crystal's structure and ground state.", "r²SCAN+U can choose the wrong magnetic order, or give one to a crystal that really has none.", "A U can give moments to a compound with one d electron that really has none, as it does the metal SrVO₃, and VO₂, whose ions really pair."], "caution": "Some of these results are doubtful; see the notes after them.", "values": {"static_permittivity": 15.8, "electronic_permittivity": 4.29, "ionic_permittivity": 11.5, "refractive_index": 2.07, "principal_refractive_indices": [2.0, 2.019, 2.19], "birefringence": 0.19, "reflectance_below_the_gap": 0.122, "electronic_polarisability_Å3_per_formula_unit": 29.6, "static_permittivity_tensor": [[16.9, 0, 1.0], [0, 11.3, 0], [1.0, 0, 19.1]], "electronic_permittivity_tensor": [[4.08, 0, 0.03], [0, 4.0, 0], [0.03, 0, 4.79]], "born_charges_e": [{"site": "V1", "mean": 6.75, "tensor": [[7.22, 0, 2.28], [0, 5.81, 0], [0.73, 0, 7.22]]}, {"site": "V2", "mean": 4.89, "tensor": [[4.6, -1.4, -0.92], [-1.22, 4.62, -0.04], [-1.19, -0.57, 5.44]]}, {"site": "V3", "mean": 4.83, "tensor": [[3.87, -0.1, -0.35], [-0.8, 3.87, -0.42], [0.73, 0.05, 6.73]]}, {"site": "O1", "mean": -2.62, "tensor": [[-2.61, 0.06, -2.15], [-0.51, -0.87, -0.77], [-2.19, 0.14, -4.37]]}, {"site": "O2", "mean": -1.99, "tensor": [[-3.94, -0.99, -0.33], [-1.63, -1.26, -0.02], [0.07, 0.05, -0.77]]}, {"site": "O3", "mean": -2.26, "tensor": [[-1.59, 0.93, 1.49], [0.72, -1.44, -1.48], [1.06, -1.76, -3.75]]}, {"site": "O4", "mean": -2.4, "tensor": [[-2.25, 2.65, -0.01], [1.8, -4.11, -0.03], [-0.04, 0.31, -0.85]]}, {"site": "O5", "mean": -2.63, "tensor": [[-1.13, -0.58, 1.13], [-0.48, -1.46, 1.5], [1.32, 2.53, -5.3]]}, {"site": "O6", "mean": -1.19, "tensor": [[-0.57, -0.55, 0], [-0.17, -2.26, -0.06], [-0.12, -0.72, -0.75]]}], "infrared_active_frequencies_cm-1": [64, 88, 97, 108, 109, 118, 132, 162, 169, 174, 202, 207, 207, 222, 225, 240, 270, 270, 282, 295, 295, 308, 311, 327, 336, 344, 367, 373, 402, 408, 432, 466, 516, 546, 598, 602, 650, 655, 667, 687, 826, 829, 870, 908, 934, 963, 1029, 1063], "permittivity_that_each_adds": [0.93, 0.0, 0.01, 0.01, 0.44, 0.41, 0.01, 0.55, 0.37, 0.78, 0.08, 0.15, 0.02, 0.1, 0.32, 0.08, 0.14, 0.27, 0.87, 0.02, 0.55, 0.07, 0.01, 0.75, 0.09, 0.01, 0.06, 0.0, 0.09, 0.03, 1.05, 0.04, 0.13, 0.01, 0.24, 0.01, 1.3, 0.01, 0.57, 0.27, 0.3, 0.14, 0.0, 0.1, 0.0, 0.01, 0.04, 0.0], "other_optical_frequencies_cm-1": [], "highest_polar_longitudinal_frequency_cm-1": 1074}, "structure": {"cell": {"a": 10.032, "b": 8.586, "c": 5.86, "beta": 110.25}, "sites": [["V", "2a", 0, 0, 0], ["V", "4c", 0.2001, 0.6615, 0.9807], ["V", "4c", 0.2191, 0.4819, 0.5066], ["O", "4c", 0.0999, 0.9939, 0.3267], ["O", "4c", 0.1244, 0.1659, 0.9512], ["O", "4c", 0.1329, 0.567, 0.6968], ["O", "4c", 0.1332, 0.8423, 0.9565], ["O", "4c", 0.1575, 0.5576, 0.2036], ["O", "4c", 0.1818, 0.302, 0.4836]], "relaxed_in": "r²SCAN+U (U = 1 eV on V)", "starting_structure": "a calculated one from the Alexandria database"}, "ground_state": {"method": "r²SCAN+U", "program": "dft", "energy_above_hull_meV_per_atom": 50, "magnetic_order": "antiferromagnetic"}, "notes_on_the_results": {"notes": ["Of the 11.5 that the ions add to the mean permittivity, 1.30 comes from the vibration at 650 cm⁻¹ (kinetic energy 72% O and 28% V), 1.05 from that at 432 cm⁻¹ (78% O and 22% V) and 0.93 from that at 64 cm⁻¹ (57% O and 43% V). The polar vibrations' mean frequency, weighted by what each adds and taken over inverse squares, is 165 cm⁻¹.", "The lowest optical vibration's kinetic energy is 57% O and 43% V, and the highest one's 76% O and 24% V.", "Where the gap without exact exchange is narrow or closed, as it is here, HSE06's electronic permittivity can be far off.", "For comparison, the crystal was relaxed again and calculated wholly in PBEsol, with a U of 2.4 eV on V. Its volume there is 0.4% larger. Its gap on the k-mesh is then 1.14 eV. That gives a mean electronic permittivity of 5.06 and a static one of 16.5, with the lowest vibration at 55 cm⁻¹. That relaxation, and any run in PBEsol with phonons or Berry phases, count in this record's times, but not in its values.", "The remaining notes are on the crystal's structure and ground state.", "Another structure of this formula, one from the Materials Project in space group P2_1/c, lies 21 meV per atom below the crystal."]}, "run_times": {"this_property": ["r²SCAN+U finite-difference Γ-point phonons with their ground state (34 atoms, 54 k-points, spin-polarised): 2.6 h on 16 vCPUs (AMD EPYC).", "r²SCAN+U single point with Berry-phase polarisation, 52 runs (34 atoms, 140 k-points, spin-polarised): 6.5 to 17 min each on 16 vCPUs (AMD EPYC), summing to 8.6 h.", "HSE06 single point (34 atoms, 20 k-points, spin-polarised): 22 min on 16 vCPUs (AMD EPYC).", "HSE06 DFPT permittivity and Born charges with their ground state (34 atoms, 20 k-points, spin-polarised): 2.3 h on 32 vCPUs (AMD EPYC).", "PBEsol+U single point, 2 runs (34 atoms, 24 k-points, spin-polarised): 47 to 51 s each on 4 vCPUs (AMD EPYC).", "PBEsol+U single point (34 atoms, 90 k-points, spin-polarised): 34 s on 16 vCPUs (AMD EPYC).", "PBEsol+U search for the lowest filling of the orbitals (34 atoms, 6 k-points, spin-polarised, light settings): 2.2 min on 4 vCPUs (AMD EPYC).", "PBEsol+U relaxation (34 atoms, 24 k-points, spin-polarised, 9 steps): 38 s on 16 vCPUs (AMD EPYC).", "PBEsol+U single point with band energies, 3 runs (34 atoms, 90 k-points, spin-polarised): from 31 s (bands at 11 k-points) to 89 s (bands at 82 k-points) on 16 vCPUs (AMD EPYC), summing to 3.1 min.", "PBEsol+U DFPT Γ-point phonons, permittivity and Born charges with their ground state (34 atoms, 54 k-points, 96-point k-mesh for the field's response in a reduced basis, spin-polarised): 2.9 h on 32 vCPUs (AMD EPYC).", "Together these used 351 vCPU-hours."]}}